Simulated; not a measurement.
{"formula": "Sc3Ag2Al", "space_group": "Cmmm", "property": "relaxed structure and formation energy", "method": {"name": "r²SCAN", "program": "dft", "known_error": "On alloys and other crystals with few anions or none in our tests, it missed measured formation enthalpies by 0.05 eV per atom and volumes by 1.5% on average. Its competing phases and elements may have used any of our builds. Put on one zero, their energies agreed within 0.13 meV per atom in nine of ten, but about one magnetic run in fifty ended in another state."}, "notes": ["A learned potential took the relaxation's first steps, and DFT finished it. No distortion of lower symmetry was looked for, except any that an order of spins or orbitals brings, so the crystal may be unstable against one.", "The hull is built from a list of measured and predicted phases of these elements, in the same method. Most of those were relaxed by a learned potential and then loosely by DFT, which in a few left the potential's cell as it was.", "In our tests the cohesive energies of 22 transition metals missed by 0.4 eV per atom on average, and a compound carries its elements' errors in proportion.", "The states at the Fermi level are averaged over about 0.1 eV.", "A label such as Sc1 counts that element's sites, in the structure's order.", "The formation energy is relative to hcp Sc (ferromagnetic in r²SCAN, unlike the real metal; the moments lower that metal by about 40 meV per Sc atom), fcc Ag and fcc Al."], "caution": "Some of these results are doubtful; see the notes after them.", "values": {"formation_energy_eV_per_atom": -0.342, "energy_above_hull_meV_per_atom": 0, "cohesive_energy_eV_per_atom": 3.91, "band_gap_eV": 0.0, "states_at_fermi_level_per_eV_per_atom": 0.72, "unenhanced_sommerfeld_coefficient_mJ_per_K2_per_mol_of_atoms": 1.69, "density_g_per_cm3": 5.27, "volume_Å3_per_atom": 19.82, "magnetic_order": "none", "dimensions_of_bonding": 3, "is_polar": false, "nearest_neighbours_Å": {"Sc–Ag": 2.87, "Sc–Al": 2.95}, "neighbours": {"Sc1": "4 Ag at 2.87 Å, 4 Al at 2.95 Å and 6 Sc (2 at 3.39 and 4 at 3.43 Å)", "Sc2": "6 Ag (4 at 2.95 and 2 at 3.02 Å), 2 Al at 2.97 Å and 6 Sc (4 at 3.39 and 2 at 3.43 Å)", "Ag": "8 Sc (2 at 2.87, 4 at 2.95 and 2 at 3.02 Å), 2 Al at 3.35 Å and 2 Ag at 3.39 Å", "Al": "8 Sc (4 at 2.95 and 4 at 2.97 Å) and 4 Ag at 3.35 Å"}, "shortest_distances_of_other_pairs_Å": {"Al–Al": 3.39}, "lowest_mixture_of_other_formulas": [{"formula": "Sc5Ag4Al", "space_group": "P4/mmm", "share_of_atoms": 0.556, "formation_energy_eV_per_atom": -0.311, "structure_is_from": "Alexandria"}, {"formula": "Sc2AgAl", "space_group": "P4/mmm", "share_of_atoms": 0.444, "formation_energy_eV_per_atom": -0.373, "structure_is_from": "Alexandria"}], "energy_above_that_mixture_meV_per_atom": -4}, "structure": {"cell": {"a": 4.832, "b": 14.514, "c": 3.391}, "sites": [["Sc", "2a", 0, 0, 0], ["Sc", "4i", 0, 0.3318, 0], ["Ag", "4j", 0, 0.1596, 0.5], ["Al", "2c", 0.5, 0, 0.5]], "relaxed_in": "r²SCAN", "before_relaxation": {"source": "a guess, made by putting other elements into another crystal's structure, and relaxing or resizing it with learned potentials", "space_group": "Cmmm", "cell": {"a": 4.829, "b": 14.475, "c": 3.41}, "sites": [["Sc", "2a", 0, 0, 0], ["Sc", "4i", 0, 0.3314, 0], ["Ag", "4j", 0, 0.1615, 0.5], ["Al", "2c", 0.5, 0, 0.5]]}}, "notes_on_the_results": {"notes": ["Learned potentials relaxed some other structures of this formula and put them higher, and DFT didn't calculate them, so one may still be lower. The nearest is in space group P4/mmm, and is estimated to lie about 5 meV per atom higher.", "The relaxed crystal is itself among the listed phases, one built by analogy with a form of Sc₃Zn₂Al.", "No lower state came from starting with parallel or opposed spins."]}, "run_times": {"relaxation_and_ground_state": ["The learned potential PET-MAD, first guess at the structure, which DFT may not use (6 atoms): 10 s on 4 vCPUs (AMD EPYC).", "r²SCAN single point, 13 runs: from 6 s (6 atoms, 288 k-points, light settings) to 25 s (12 atoms, 144 k-points, spin-polarised, light settings) on 4 vCPUs (AMD EPYC), summing to 3.4 min.", "r²SCAN relaxation (6 atoms, 320 k-points, 5 steps): 19 s on 4 vCPUs (AMD EPYC).", "r²SCAN single point with band energies (6 atoms, 384 k-points, bands at 334 k-points): 6 s on 16 vCPUs (AMD EPYC).", "Together these used 17 vCPU-minutes."]}}